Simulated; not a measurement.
{"formula": "SrPtGe2Si", "space_group": "I4mm", "property": "optical response and colour of a metal", "method": {"name": "r²SCAN", "program": "dft", "known_error": "In our tests on 21 metals, its reflectance near 633 nm missed the measured one by 4 percentage points in the median, but by 19 to 28 in copper, TiN and AuAl₂, and in an earlier test by 38 in VN."}, "notes": ["The spectrum is that of independent particles, without local fields or spin–orbit coupling. The free electrons' damping isn't calculated, but taken as 0.1 eV. The transitions between bands are smeared by 0.1 eV, and their lifetimes, which would smooth peaks and dips, are left out.", "A reflectance is a flat surface's at normal incidence, and the colour is that of its mirror reflection in daylight. They and ε are means over polarisations. The film is free-standing and has that mean ε, and the sunlight is AM1.5G. The sphere is far smaller than the wavelength, and a value for a range is a mean over photon energy. The dip is the lowest clear local minimum from 390 to 750 nm, and its place is only rough.", "The lowest plasmon is taken as the first energy at which ε₁ rises through zero with an ε₂ under 2, or under 5 if that zero is sharp. The strongest peak of energy loss can lie far higher. Over 8 eV ε₁ often grazes zero, so the plasmon can be many eV wide, and another zero could have counted. Its energy hasn't been tested against measurement."], "structure": {"cell": {"a": 4.457, "c": 9.975}, "sites": [["Sr", "2a", 0, 0, 0], ["Pt", "2a", 0, 0, 0.3632], ["Ge", "4b", 0, 0.5, 0.2435], ["Si", "2a", 0, 0, 0.6008]], "relaxed_in": "r²SCAN", "starting_structure": "a calculated one from the Open Quantum Materials Database"}, "values": {"unscreened_plasma_energy_of_free_electrons_eV": 5.06, "least_unscreened_plasma_energy_over_polarisations_eV": 4.52, "polarisation_of_plasmon_and_onset": "across c", "lowest_plasmon_eV": 14.57, "interband_onset_eV": null, "reflectance_percent": {"450 nm": 45, "550 nm": 46, "633 nm": 53, "650 nm": 54}, "permittivity_at_633_nm": {"ε1": -2.5, "ε2": 14}, "dip_in_reflectance": {"wavelength_nm": 490, "reflectance_percent": 43}, "interband_ε2": {"0.5 eV": 48, "0.75 eV": 33, "1 eV": 31, "1.25 eV": 28, "1.5 eV": 19, "2 eV": 14, "3 eV": 19, "5 eV": 8.1}, "plasmonic_quality_−ε1/ε2_at_633_nm": 0.18, "colour_CIELAB": {"L*": 74, "a*": 5, "b*": 2, "C*": 6}, "sunlight_absorbed_by_an_opaque_piece_percent": 42, "daylight_through_a_10_nm_film_percent": 34, "width_of_hyperbolic_range_eV": 0.0, "absorption_of_a_small_sphere_in_water_um2_per_um3": {"400 to 700 nm": 15, "700 to 1350 nm": 5.7}, "mean_interband_ε2_from_800_to_2500_nm": 31}, "ground_state": {"method": "r²SCAN", "program": "dft", "energy_above_hull_meV_per_atom": 32, "magnetic_order": "none"}, "notes_on_the_results": {"notes": ["The free electrons' plasma energy is 5.06 eV (5.3 across c and 4.5 along c). The plasmon is given for light polarised across c, where the crystal conducts best. That polarisation's ε₁ first rises through zero at 2.45 eV, but with an ε₂ of 13 that is too damped to count as a plasmon. The lowest zero that is sharp, or has little loss, is the plasmon at 14.57 eV.", "Up to 8 eV, the mean ε₂ of the transitions between bands has a local peak of 20 at 3.1 eV. For light polarised across c, the ε₂ of the transitions between bands is already over 1 at 0.3 eV, the lowest energy that is looked at, so no onset is given. A clear window, in which it stays under 1 just above the plasmon, is looked for only where the plasmon lies under 5 eV.", "At 633 nm, by axis, ε is −5.9 + 15i across c and 4.3 + 13i along c. Depending on the polarisation, it reflects 58% across c and 42% along c, a contrast of 16 points.", "The absorption of a small sphere of it in water has no strong, clear peak between 0.5 and 5 eV, but rises to 68 μm² per μm³ by 5 eV. The sphere's plasmon needs ε₁ near −3.5 and a small ε₂.", "From 1.10 eV to 2.45 eV, ε₁ is negative for one polarisation and positive for another, and that is the widest of several such stretches. But to count as hyperbolic it has to be larger in size than ε₂ in both, and no such range is 0.05 eV wide. Within that stretch it comes nearest at 1.60 eV, where ε is −13 + 19i across c and 7.5 + 14i along c."]}, "run_times": {"this_property": ["r²SCAN single point with independent-particle optics (5 atoms, 600 k-points, 71 bands, k·p interpolation between the k-points): 44 s on 4 vCPUs (AMD EPYC)."]}}